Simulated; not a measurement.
{"material": "amorphous SnO₂", "defect": "Br in place of O", "method": "These results are calculated by density functional theory, in the hybrid HSE06 unless a key names another functional. The film is modelled by 6 periodic cells, with no surface, which were chosen from 8 for a low energy and a wide gap. First the learned potential PET-MAD-S 1.6 quenched them from the melt at about 60 K/ps, with springs to keep hot anions from pairing. r²SCAN then aged each by keeping whichever of over 100 local disturbances lowered it, and r²SCAN+rVV10 relaxed it to zero stress. Plain r²SCAN then relaxed its atoms once more. Each site is a random O atom of a cell. The film only relaxes about the defect, and isn't melted or annealed with it, so an impurity that was there during growth may be bonded otherwise. Our plane-wave PAW DFT code relaxed each charge at fixed volume and spin, first in r²SCAN (500 eV) from distorted starts and from the neighbouring charges' structures, and then in HSE06 (450 eV) from the best of those, at the k-point (¼, ¼, ¼), with Γ too for the band edges. Spin–orbit coupling and zero-point motion are left out. Charged cells have Kumagai and Oba's correction, and vertical levels that of Gake et al., both in our own code, with the film's dielectric constants from perturbation theory in r²SCAN, at Γ in one to three of its cells.", "known_error": "In our tests, mostly on vacancies, H and main-group guests in oxides and nitrides, a site's thermodynamic level in HSE06 moved by 0.05 eV in VASP at the same structures (root mean square), by 0.2 in a cell four times as large, and by 0.2 with 60% more starts, which moved a mean of six sites by 0.1. Most hardly moved, and a few by 1 eV or more. Those starts moved HSE06's vertical levels by 0.4 eV, and formation energies in both HSE06 and r²SCAN by 0.2, apart from two sites in Si₃N₄. Where we compared them, HSE06's gaps of such cells lay from about 1.5 eV under measured ones (SiO₂ and AlN) to about 1 over (Nb₂O₅), so whether a level near an edge is in a real film's gap isn't settled.", "check_against_measurements": "In HSE06, eleven vertical levels in amorphous oxides were 0.9 eV from measured absorption, photoemission and detrapping energies (root mean square), which misses our bar of 0.6, though an absorption also has the attraction that these leave out. The error in a change was 1.2 eV, against 2.1 for predicting none. HSE06's thermodynamic levels in two silicate glasses failed against redox potentials in melts: under 80% of pairs were in order, and changes were worse than predicting none. A melt compensates each charge and these cells don't, and the errors follow the defect's charge, by about 1 eV for each unit.", "definitions": "A level is the Fermi level at which two relaxed charges are equal in energy, whatever barrier lies between them. A vertical level keeps the atoms of its first charge, and has no attraction between electron and hole. Each method's edges are its own highest filled and lowest empty levels of the same cell with nothing added. They can be tail states, and they and the film's own traps can lie on the miscoordinated atoms that a fast quench leaves. U is the level at which a charge gains an electron less that at which it loses one. It is given only at sites where every carrier is on or beside the defect, so its mean needn't be the difference of the mean levels. A carrier counts as spread if under about half of it lies in a sphere of 15 atoms' volume. So small a cell can't hold a shallow, hydrogen-like state. A state with no unpaired electron is spin-restricted. Each method has its own state of each charge, which is the lowest that it found, except that one with a spread carrier has to be 0.7 eV lower to count, and one with a carrier trapped elsewhere 0.5 eV. Charges that weren't tried can be lower, as the film itself can trap further carriers. A bond is any contact within 0.45 Å of the covalent radii's sum that no third atom bridges at over 80°. Formation energies have the Fermi level at the method's own valence edge, and exchange atoms with solid Br₂ and O₂ molecules. They leave out what the glass itself gained, where undoing the defect shows a gain. An atom's spin or share is that in its Voronoi cell.", "charges_tried": ["+1", "0", "−1"], "site": "4 of 6", "place_angstrom": [9.22, 9.83, 1.95], "bonds_of_the_O_that_was_there_in_r2scan": "Sn at 1.98, Sn at 2.07 Å", "the_host_cells_atoms_by_number_of_bonds_in_r2scan": {"O": {"2": 5, "3": 63, "4": 2}, "Sn": {"5": 5, "6": 28, "7": 2}}, "structure_before_relaxing_made_from_the_r2scan_host": {"lattice_angstrom": [[11.402, 0.117, -0.238], [0.113, 10.797, -0.205], [-0.235, -0.208, 10.659]], "positions_angstrom": {"O1": [2.22, 2.74, 1.47], "O2": [10.14, 9.42, 7.21], "O3": [3.36, 10.48, 5.67], "O4": [4.82, 5.14, 2.69], "O5": [4.59, 1.64, 4.82], "O6": [10.45, 1.57, 7.45], "O7": [7.07, 0.49, 0.12], "O8": [5.17, 8.5, 3.96], "O9": [1.44, 6.41, 10.57], "O10": [8.91, 8.32, 10.08], "O11": [3.49, 7.62, 2.02], "O12": [1.9, 9.0, 4.28], "O13": [7.4, 3.14, 1.18], "O14": [3.77, 1.87, 7.65], "O15": [5.37, 4.97, 5.31], "O16": [0.15, 0.41, 1.94], "O17": [3.04, 10.52, -0.05], "O18": [6.83, 8.38, 1.45], "O19": [1.16, 1.47, 4.65], "O20": [9.75, 6.86, 6.24], "O21": [1.24, 2.93, 6.63], "O22": [5.2, -0.11, 2.29], "O23": [4.04, 1.62, 10.19], "O24": [0.78, 7.86, 6.42], "O25": [7.32, 1.51, 8.49], "O26": [4.08, 4.76, 0.13], "O27": [5.25, 10.15, 8.38], "O28": [9.71, 6.1, 0.91], "O29": [0.21, 1.46, 10.11], "O30": [10.88, 10.2, 4.36], "O31": [9.63, 2.24, 1.26], "O32": [7.23, 6.4, 6.62], "O33": [8.12, 0.89, 6.21], "O34": [3.98, 7.84, 10.3], "O35": [1.44, 0.55, 8.09], "O36": [11.1, 7.4, 3.46], "O37": [4.69, 7.66, 6.62], "O38": [7.44, 8.8, 7.42], "O39": [0.36, 9.16, 9.96], "O40": [5.99, 3.77, 9.64], "O41": [0.21, 4.2, 0.44], "O42": [2.89, 9.01, 8.07], "O43": [4.55, 4.91, 7.85], "O44": [6.12, 10.11, 5.53], "O45": [9.46, 0.08, 9.95], "O46": [8.53, 8.98, 4.76], "O47": [6.99, 6.7, 4.02], "O48": [4.88, 2.65, 2.16], "O49": [3.11, 3.71, 5.02], "O50": [2.17, 5.82, 7.39], "O51": [9.02, 3.25, 9.31], "O52": [7.16, 3.84, 6.95], "O53": [2.89, 0.24, 3.04], "O54": [7.54, 0.88, 3.23], "O55": [1.36, 5.55, 2.45], "O56": [0.16, 5.04, 5.16], "O57": [2.07, 3.61, 9.36], "O58": [10.77, 6.77, 8.64], "O59": [11.27, 3.57, 2.83], "O60": [9.79, 1.86, 4.08], "O61": [2.92, 6.83, 4.86], "O62": [10.98, 4.37, 7.98], "O63": [6.67, 5.95, 1.2], "O64": [8.96, 4.8, 3.41], "O65": [6.96, 3.39, 4.07], "O66": [8.33, 5.88, 9.1], "O67": [6.23, 6.97, 9.26], "O68": [9.41, 3.76, 5.83], "O69": [1.0, 8.77, 1.81], "Sn70": [8.86, 0.12, 4.51], "Sn71": [2.14, 4.84, 0.61], "Sn72": [2.79, 1.8, 5.85], "Sn73": [1.85, 7.33, 3.16], "Sn74": [6.54, 5.22, 8.24], "Sn75": [3.58, 5.39, 6.1], "Sn76": [9.15, 7.83, 8.05], "Sn77": [2.14, 8.26, 10.86], "Sn78": [5.74, 4.19, 1.05], "Sn79": [10.49, 8.4, 5.16], "Sn80": [8.48, 2.84, 2.86], "Sn81": [4.77, 8.16, 8.59], "Sn82": [5.46, 7.08, 2.52], "Sn83": [7.95, 7.13, 0.25], "Sn84": [10.74, 5.54, 2.77], "Sn85": [0.23, 2.34, 1.35], "Sn86": [2.69, 8.52, 6.11], "Sn87": [0.23, 5.89, 7.07], "Sn88": [6.62, 8.07, 5.49], "Sn89": [11.21, 3.16, 4.88], "Sn90": [10.58, 9.77, 0.51], "Sn91": [3.67, 1.19, 1.41], "Sn92": [4.03, 3.37, 9.06], "Sn93": [10.11, 5.09, 9.69], "Sn94": [1.11, 10.56, 3.38], "Sn95": [3.26, 0.17, 8.91], "Sn96": [7.62, 4.99, 5.15], "Sn97": [8.7, 2.59, 7.31], "Sn98": [7.24, 10.33, 1.57], "Sn99": [11.01, -0.07, 8.61], "Sn100": [0.64, 2.56, 8.49], "Sn101": [4.91, 3.5, 4.0], "Sn102": [6.89, 10.73, 7.26], "Sn103": [8.13, 1.72, 10.36], "Sn104": [4.68, 10.48, 4.02], "Br105": [9.22, 9.83, 1.95]}}, "gap_in_hse06_ev": 2.2, "gap_in_r2scan_ev": 1.12, "levels": [{"charges": "+1/0", "above_valence_edge_in_hse06_ev": null, "below_conduction_edge_in_hse06_ev": null, "notes_on_hse06": ["Here there is no value, as a carrier is spread over the cell at charge 0."]}, {"charges": "0/−1", "above_valence_edge_in_hse06_ev": null, "below_conduction_edge_in_hse06_ev": null, "notes_on_hse06": ["Here there is no value, as a carrier is spread over the cell at charge 0."]}, {"charges": "+1/−1", "above_valence_edge_in_hse06_ev": 3.02, "below_conduction_edge_in_hse06_ev": -0.83, "above_valence_edge_in_r2scan_ev": 2.14, "notes_on_hse06": ["Here it lies above the conduction edge, so charge −1 is at best metastable.", "Here a carrier lies mainly on the film's atoms beyond the defect's first neighbours at charge −1, in a trap that the film has anyway or that the defect made."]}], "states_in_hse06": [{"charge": "+1", "unpaired_electrons": 0, "lowest_of_the_charges_tried_at_fermi_levels": "throughout the gap", "formation_energy_in_r2scan_ev": 1.3, "correction_included_in_hse06_ev": 0.28, "bonds_of_the_added_Br": "Sn at 2.48, Sn at 2.75 Å", "unpaired_electrons_tried_in_either_method": [0], "starts": {"HSE06": 1, "r²SCAN": 6}, "largest_force_ev_per_angstrom": 0.034, "relaxed_positions_of_atoms_that_moved_over_0.15_angstrom": {"O7": [7.21, 0.36, 0.11], "O18": [6.67, 8.39, 1.32], "O39": [0.52, 9.14, 9.79], "O54": [7.71, 0.73, 3.15], "O69": [1.07, 8.69, 1.67], "Sn70": [8.85, 0.18, 4.69], "Sn90": [10.83, 9.68, 0.34], "Sn98": [7.01, 10.33, 1.56], "Br105": [9.33, 8.97, 2.17]}}, {"charge": "0", "unpaired_electrons": 1, "carriers": "some spread over the cell", "bonds_of_the_added_Br": "Sn at 2.49, Sn at 2.75 Å", "atoms_with_most_spin": [{"atom": "Sn96", "spin": 0.02, "from_the_added_atom_angstrom": 5.2, "bonds": "O at 2.06, O at 2.07, O at 2.17, O at 2.20, O at 2.21, O at 2.23, O at 2.27 Å"}], "unpaired_electrons_tried_in_either_method": [1], "starts": {"HSE06": 3, "r²SCAN": 11}, "largest_force_ev_per_angstrom": 0.03, "relaxed_positions_of_atoms_that_moved_over_0.15_angstrom": {"O7": [7.21, 0.35, 0.11], "O18": [6.66, 8.38, 1.32], "O22": [5.1, -0.01, 2.33], "O39": [0.52, 9.14, 9.78], "O54": [7.7, 0.73, 3.15], "O69": [1.06, 8.68, 1.66], "Sn70": [8.84, 0.18, 4.69], "Sn90": [10.82, 9.67, 0.33], "Sn98": [7.0, 10.32, 1.56], "Br105": [9.32, 8.97, 2.19]}}, {"charge": "−1", "unpaired_electrons": 0, "carriers": "some trapped elsewhere in the film", "formation_energy_in_r2scan_ev": 5.58, "correction_included_in_hse06_ev": -0.02, "bonds_of_the_added_Br": "Sn at 2.65, Sn at 2.71 Å", "trapped_pairs": [{"what": "a pair of electrons", "mainly_on": [{"atom": "Sn90", "share": 0.36, "from_the_added_atom_angstrom": 3.1, "bonds": "O at 2.13, O at 2.16, O at 2.32, O at 2.39 Å"}, {"atom": "Br105", "share": 0.15}]}], "other_minima": [{"uncorrected_energy_over_this_in_hse06_ev": -0.17, "unpaired_electrons": 0, "carriers": "some spread over the cell"}, {"uncorrected_energy_over_this_in_hse06_ev": 0.47, "unpaired_electrons": 2, "carriers": "some away from the defect"}], "unpaired_electrons_tried_in_either_method": [0, 2], "starts": {"HSE06": 3, "r²SCAN": 17}, "largest_force_ev_per_angstrom": 0.018, "relaxed_positions_of_atoms_that_moved_over_0.15_angstrom": {"O4": [4.96, 5.09, 2.73], "O7": [7.2, 0.37, 0.15], "O8": [5.31, 8.6, 3.88], "O9": [1.27, 6.41, 10.61], "O10": [8.68, 8.31, 9.82], "O11": [3.6, 7.44, 2.03], "O16": [0.31, 0.48, 1.92], "O18": [6.27, 8.43, 0.99], "O22": [5.18, 0.04, 2.37], "O30": [10.81, 10.15, 4.16], "O34": [3.71, 7.61, 10.1], "O45": [9.42, 0.13, 9.7], "O46": [8.55, 9.04, 4.98], "O54": [7.82, 0.65, 3.08], "O66": [8.22, 5.72, 9.23], "O67": [6.12, 6.93, 9.16], "O69": [1.3, 8.8, 1.85], "Sn70": [8.85, 0.16, 4.68], "Sn76": [9.12, 7.88, 7.91], "Sn77": [2.01, 8.27, 10.74], "Sn83": [7.76, 7.2, 0.08], "Sn90": [10.48, 9.83, 0.41], "Sn98": [7.02, 10.2, 1.55], "Br105": [8.69, 8.31, 2.37]}}]}